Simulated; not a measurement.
{"formula": "Na3Tl4AgCl8", "space_group": "R-3m", "property": "electric field gradients and quadrupole couplings", "method": {"name": "r²SCAN+rVV10", "program": "dft", "known_error": "In our tests on 74 crystals, 83 quadrupole couplings of various elements lay typically 10% from the measured ones, and within 25% four times in five, though small ones can be far off."}, "notes": ["The gradients are for atoms at rest. Vzz is the tensor's principal value of largest size. A coupling is the size of eQVzz/h, for the isotope's tabulated quadrupole moment Q (Stone, IAEA, INDC(NDS)-0833, 2021). A site's number counts its element's sites in the structure's order.", "Spin–orbit coupling is left out, which can move the gradients at and beside Tl. In our tests it moved some heavy elements' by next to nothing, and Bi's in Bi₂Se₃ by over half.", "We haven't compared a gradient at Tl1 and Tl2 with measurement, so the known error doesn't cover it.", "The remaining notes are on the crystal's structure and ground state.", "r²SCAN+rVV10 puts Cu's and Ag's filled d levels too high, so such a compound's gap is typically 1 to 2 eV too narrow, and can close.", "With spin–orbit coupling a gap in r²SCAN+rVV10 is usually too narrow, so it needn't be nearer the real one than the gap without."], "structure": {"cell": {"a": 8.169, "c": 21.685}, "sites": [["Na", "9d", 0.5, 0, 0.5], ["Tl", "3a", 0, 0, 0], ["Tl", "9e", 0.5, 0, 0], ["Ag", "3b", 0, 0, 0.5], ["Cl", "6c", 0, 0, 0.2366], ["Cl", "18h", 0.166, 0.834, 0.5696]], "relaxed_in": "r²SCAN+rVV10", "starting_structure": "a calculated one from the Alexandria database"}, "values": {"sites": {"Na": {"Vzz_1e21_V_per_m2": 0.22, "asymmetry": 0.06, "isotope": "23Na", "quadrupole_coupling_size_MHz": 0.555, "highest_NQR_line_MHz": 0.278}, "Tl1": {"Vzz_1e21_V_per_m2": -6.65, "asymmetry": 0.0}, "Tl2": {"Vzz_1e21_V_per_m2": -6.79, "asymmetry": 0.04}, "Ag": {"Vzz_1e21_V_per_m2": 1.35, "asymmetry": 0.0}, "Cl1": {"Vzz_1e21_V_per_m2": 0.89, "asymmetry": 0.0, "Vzz_axis": "along c", "isotope": "35Cl", "quadrupole_coupling_size_MHz": 1.76, "highest_NQR_line_MHz": 0.88}, "Cl2": {"Vzz_1e21_V_per_m2": 2.77, "asymmetry": 0.28, "Vzz_axis": "towards a neighbouring Ag", "isotope": "35Cl", "quadrupole_coupling_size_MHz": 5.47, "highest_NQR_line_MHz": 2.77}}}, "ground_state": {"method": "r²SCAN+rVV10", "program": "dft", "energy_above_hull_meV_per_atom": 38, "magnetic_order": "none"}, "notes_on_the_results": {"notes": ["By Löwdin's projections, Cl1's p orbital along the axis of Vzz holds 1.85 electrons, and the two across it 1.88 each on average; Cl2's p orbital along the axis of Vzz holds 1.83 electrons, and the two across it 1.87 each on average. These counts move charge from anions to cations, so they compare only between sites with like neighbours, and to about 0.03 electron. In our tests an imbalance of under 0.2 electron followed the gradient poorly."]}, "run_times": {"this_property": ["r²SCAN+rVV10 single point with electric field gradients (16 atoms, 98 k-points): 28 s on 4 vCPUs (Intel Xeon).", "r²SCAN+rVV10 single point (16 atoms, 98 k-points): 43 s on 4 vCPUs (Intel Xeon).", "Together these used 4.7 vCPU-minutes."]}}